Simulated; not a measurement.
{"formula": "V2NiAl", "space_group": "P4/mmm", "property": "magnetic ground state among collinear orders", "method": {"name": "r²SCAN", "program": "dft", "known_error": "On metals of V to Ni other than oxides and halides in our tests, it told rightly whether a magnet has a net moment or is an antiferromagnet in 82 of 96, made strong magnets' net moments 14% too large on average, and gave moments to 13 of 22 that have no magnetic order. Its competing phases and elements may have used any of our builds. Put on one zero, their energies agreed within 0.13 meV per atom in nine of ten, but about one magnetic run in fifty ended in another state."}, "notes": ["The moments are spins alone, and a site's is that within a sphere whose radius is about 0.4 of its atom's shortest bond.", "Plain r²SCAN's moments in the antiferromagnetic metals that we tested were about right where the measured ones are large, but 1 to 2 μB too high where those are about 2 μB or less. Plain r²SCAN also gives moments, small or large, to many metals that have no magnetic order."], "caution": "Some of these results are doubtful; see the notes after them.", "structure": {"cell": {"a": 3.516, "c": 4.176}, "sites": [["V", "2e", 0, 0.5, 0.5], ["Ni", "1a", 0, 0, 0], ["Al", "1c", 0.5, 0.5, 0]], "relaxed_in": "r²SCAN", "starting_structure": "a calculated one from the Alexandria database"}, "values": {"magnetic_order": "antiferromagnetic", "kind_of_order_is_decided_in_this_method": true, "net_moment_μB_per_formula_unit": 0.0, "site_moments_μB": {"V": [1.02, -1.02]}, "list_of_orders": [{"order": "the ground state's order (spins opposed in all of the V–V pairs at 2.47 Å and all at 4.16 Å)", "energy_meV_per_magnetic_atom": -34}, {"order": "spins opposed in all of the V–V pairs at 2.47 Å and none at 4.16 Å", "energy_meV_per_magnetic_atom": -31}, {"order": "no moments", "energy_meV_per_magnetic_atom": 0}]}, "ground_state": {"method": "r²SCAN", "program": "dft", "energy_above_hull_meV_per_atom": 72}, "notes_on_the_results": {"notes": ["By their coarse meshes of k-points, the list's energies can be several meV off.", "Spins are opposed in all of the V–V pairs at 2.49 Å and in none at 3.52 Å.", "This is the lowest state found from eight collinear starts. The list's distances and energies, per V, are from rougher runs with fewer k-points, on the structure relaxed from parallel spins. With the two compared states relaxed and with the full k-points, this state lies 40 meV per V below the state without moments."]}}